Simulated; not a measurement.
{"formula": "Y2SiO5", "space_group": "C2/c", "property": "an insulator's onset of absorption, refractive index and limiting solar efficiency", "method": {"name": "an absorption spectrum, starting from the crystal as relaxed in r²SCAN", "program": "dft", "settings": {"gap": "own", "wavelength": 589, "thickness": 500}, "run_in": "r²SCAN", "by_quantity": ["optical gap: r²SCAN with independent particles and r²SCAN's gap, where absorption reaches 1 per μm", "birefringence: r²SCAN with independent particles and r²SCAN's gap, at 589 nm; in size", "birefringence: r²SCAN with independent particles and r²SCAN's gap, at long wavelengths; in size", "electronic permittivity: r²SCAN with independent particles and r²SCAN's gap; a mean over directions", "refractive index: r²SCAN with independent particles and r²SCAN's gap, at 589 nm; a mean over directions", "refractive index: r²SCAN with independent particles and r²SCAN's gap, at long wavelengths; a mean over directions"], "in_general": "Direct transitions are summed as independent particles, usually on r²SCAN's bands, and all are moved by one shift, to the chosen method's least direct gap. Excitons, local fields, phonons and spin–orbit coupling are left out. Abbe numbers are typically a quarter too high, and absorption near the edge is often only half the measured. The DFT code gives the shifted dielectric function and the gap's transitions, from few k-points, since it interpolates by k·p theory. Our own scripts work out the absorption, indices, Kane energy and a film's limiting efficiency under NREL's ASTM G173 spectrum."}, "structure": {"cell": {"a": 14.434, "b": 6.736, "c": 10.424, "beta": 122.21}, "sites": [["Y", "8f", 0.0366, 0.2446, 0.4652], ["Y", "8f", 0.1415, 0.1237, 0.8351], ["Si", "8f", 0.1814, 0.4094, 0.3076], ["O", "8f", 0.0179, 0.0955, 0.8976], ["O", "8f", 0.0896, 0.4984, 0.1419], ["O", "8f", 0.1191, 0.2131, 0.3203], ["O", "8f", 0.2037, 0.1465, 0.6752], ["O", "8f", 0.2005, 0.4322, 0.9375]], "relaxed_in": "r²SCAN", "starting_structure": "a measured one from the Crystallography Open Database"}, "values": {"photon_energy_at_which_absorption_reaches_1_per_μm_in_eV": 5.65, "height_of_the_onset_of_absorption_above_the_band_gap_in_eV": 0.19, "Kane_energy_of_the_transition_across_the_least_direct_gap_in_eV": 0.76, "spread_of_the_onset_of_absorption_between_polarisations_in_eV": 0.45, "absorption_coefficient_at_589_nm_in_per_μm": 0, "limiting_solar_efficiency_of_a_film_500_nm_thick_in_%": 0, "refractive_index_at_589_nm": 1.86, "refractive_index_at_589_nm_if_that_lies_below_the_direct_gap": 1.86, "long-wave_refractive_index_by_independent_particles": 1.83, "electronic_permittivity_by_independent_particles": 3.35, "birefringence_at_589_nm": 0.029, "birefringence_at_589_nm_if_that_lies_below_the_direct_gap": 0.029, "long-wave_birefringence_by_independent_particles": 0.026, "Abbe_number": 44.0}, "notes_on_the_results": {"notes": ["Optical spectrum by independent particles, in the DFT code with r²SCAN, without excitons, local fields, phonons or spin–orbit coupling. The least direct gap is the same as in r²SCAN, 5.46 eV. That is also its band gap.", "The transition across r²SCAN's least direct gap, at Γ, is weak: its Kane energy 2|p|²/m is 0.76 eV, as a mean over polarisations. The first one at that point whose mean Kane energy is 1 eV or more lies 0.47 eV higher.", "Averaged over polarisations, absorption reaches 1 per μm (10⁴ cm⁻¹) at 5.65 eV, which is 0.19 eV above the band gap of 5.46 eV, and 10 per μm at 6.37 eV. At 589 nm (2.10 eV) there is none.", "Some polarisation reaches 1 per μm at 5.51 eV, and at 5.96 eV all of them do, a spread of 0.45 eV. The first polarisation lies at 3° from c and the last nearly perpendicular to the bc plane, 81° apart.", "Up to 12 eV, the mean ε₂ has peaks of 4.5 at 8.5 eV and 4.8 at 9.7 eV.", "With the ions held, the mean permittivity is 3.35 in the static limit, for a long-wave index of 1.83 and a birefringence of 0.026. At 589 nm the mean refractive index is 1.86 (1.85 along b, 1.85 perpendicular to the bc plane and 1.88 along c), with a birefringence of 0.029. The mean index rises by 0.0195 from 656 to 486 nm, for an Abbe number of 44.0.", "So wide a gap takes little sunlight: a film 500 nm thick would have a limiting efficiency of 0.0%."]}, "run_times": {"this_calculation": ["r²SCAN single point with independent-particle optics, 2 runs (32 atoms, 45 k-points): 13 s (1 k-point for the optics, 99 empty bands) and 2.5 min (133 empty bands) on 16 vCPUs (AMD EPYC)."]}}